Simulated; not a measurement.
{"formula": "Ba3Mn2O8", "space_group": "R-3m", "property": "Bader charges", "method": {"name": "r²SCAN+U (U = 1.7 eV on Mn), with Bader's analysis of the density", "program": "our DFT code", "known_error": "In our tests on over 100 crystals, our DFT code's and VASP's mean charges of an element differed by 0.01 e in the median, and by about 0.3 e at most, in perchlorates, where our DFT code's match a calculation with all the electrons."}, "notes": ["A Bader charge is not an oxidation state: in a salt it's usually smaller, and in an alloy it also counts how the atoms share the space.", "Our own script averages the atoms' charges, and gives any maximum of the density on a bond between two like atoms of a non-metal or metalloid to those atoms.", "The remaining notes are on the crystal's structure and ground state.", "In our tests on oxides, the gap in r²SCAN with a U missed measured ones by 0.5 eV on average, and was about as often too wide as too narrow.", "r²SCAN+U can choose the wrong magnetic order, or give one to a crystal that really has none."], "structure": {"cell": {"a": 5.718, "c": 21.439}, "sites": [["Ba", "3a", 0, 0, 0], ["Ba", "6c", 0, 0, 0.2069], ["Mn", "6c", 0, 0, 0.4071], ["O", "6c", 0, 0, 0.329], ["O", "18h", 0.1608, 0.8392, 0.5657]], "relaxed_in": "r²SCAN+U (U = 1.7 eV on Mn)", "starting_structure": "a measured one from the Crystallography Open Database"}, "values": {"mean_charges_e": {"Ba": 1.64, "Mn": 1.95, "O": -1.1}, "mean_basin_volumes_Å3": {"Ba": 22.8, "Mn": 7.6, "O": 14.8}}, "ground_state": {"method": "r²SCAN+U", "program": "our DFT code", "energy_above_hull_meV_per_atom": 0, "magnetic_order": "antiferromagnetic"}, "run_times": {"this_property": ["Our DFT code, r²SCAN+U single point with Bader charges (13 atoms, 196 k-points, spin-polarised): 32 s on 4 vCPUs (AMD EPYC)."]}}